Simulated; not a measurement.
{"formula": "Mg2CoCl6", "space_group": "P-31m", "property": "magnetic ground state among collinear orders", "method": {"name": "r²SCAN+U+rVV10 (U = 2.3 eV on Co)", "program": "dft", "known_error": "On oxides and halides with a U in our tests, it told rightly whether a magnet has a net moment or is an antiferromagnet in 158 of 184, missed measured ordered moments by 0.3 μB on average, and gave an order to 10 of 11 that really have none. Its competing phases and elements may have used any of our builds. Put on one zero, their energies agreed within 0.13 meV per atom in nine of ten, but about one magnetic run in fifty ended in another state."}, "notes": ["The moments are spins alone, and a site's is that within a sphere whose radius is about 0.4 of its atom's shortest bond.", "In our tests on five chlorides and bromides, the gap in r²SCAN with a U was up to 1.5 eV too narrow."], "caution": "Some of these results are doubtful; see the notes after them.", "values": {"magnetic_order": "antiferromagnetic", "kind_of_order_is_decided_in_this_method": true, "net_moment_μB_per_formula_unit": 0.0, "site_moments_μB": {"Co": [2.68, -2.68], "Cl": [0.04, -0.04]}, "list_of_orders": [{"order": "the ground state's order (spins opposed in all of the Co–Co pairs at 5.80 Å and none at 6.23 Å)", "energy_meV_per_magnetic_atom": -0.8}, {"order": "spins opposed in none of the Co–Co pairs at 5.80 Å and 2/3 at 6.23 Å", "energy_meV_per_magnetic_atom": -0.5}, {"order": "spins opposed in all of the Co–Co pairs at 5.80 Å and 2/3 at 6.23 Å", "energy_meV_per_magnetic_atom": -0.2}, {"order": "parallel spins", "energy_meV_per_magnetic_atom": 0}]}, "structure": {"cell": {"a": 6.231, "c": 5.799}, "sites": [["Mg", "2c", "1/3", "2/3", 0], ["Co", "1a", 0, 0, 0], ["Cl", "6k", 0.3292, 0, 0.2341]], "relaxed_in": "r²SCAN+U+rVV10 (U = 2.3 eV on Co)", "starting_structure": "a calculated one from the Alexandria database"}, "ground_state": {"method": "r²SCAN+U+rVV10", "program": "dft", "energy_above_hull_meV_per_atom": 2}, "notes_on_the_results": {"notes": ["By their coarse meshes of k-points, the list's energies can be several meV off.", "The lowest orders that were compared lie within 1 meV per magnetic atom of each other, so in this method the crystal would order only below about 10 K, if at all, unless other pairs of spins couple more strongly.", "Spins are opposed in all of the Co–Co pairs at 5.80 Å and in none at 6.23 Å. The spins form alternating (001) layers, 5.8 Å apart.", "This is the lowest state found from nine collinear starts. The list's distances and energies, per Co, are from rougher runs with fewer k-points, on the structure relaxed from parallel spins. With the full k-points, and relaxed only where that promised a gain, this state lies 0.8 meV per Co below parallel spins. Relaxing this order promised next to no gain, so its structure is the one to which the parallel start relaxed. The list leaves out the state without moments, which lies at +2512.", "The electrons with a U may settle in several states, and this is the lowest that a search found in this cell."]}}